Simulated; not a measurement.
{"formula": "C18H6Ca3O12", "space_group": "R-3", "property": "effective masses", "method": {"name": "r²SCAN+rVV10 without spin–orbit coupling or phonons, as the bare bands' conductivity masses, averaged over each edge's carriers at 300 K", "program": "The DFT code and BoltzTraP2 26.3.1"}, "notes": ["A carrier's mass is the harmonic mean over directions.", "The distance to the next band is the least at one k-point, among the states within 0.1 eV of the edge.", "A density-of-states mass gives the effective density of states at 300 K, and can lie under the conductivity mass where a band isn't parabolic.", "Coordinates of k are in the reciprocal axes of the conventional cell.", "The remaining notes are on the crystal's structure and ground state.", "The gap in r²SCAN+rVV10 is typically 20 to 30% too narrow, by our tests."], "caution": "Some of these results are doubtful; see the notes after them.", "values": {"electron_mass_mₑ": 9.3, "electron_masses_by_direction_mₑ": {"in the ab plane": 7.9, "along c": 14}, "electron_density_of_states_mass_mₑ": 16, "effective_density_of_conduction_states_at_300_K_per_cm3": 1.6e+21, "conduction_bottom_at": "near k = (0.18, 0.28, 0.56)", "distance_to_the_next_conduction_band_eV": 0.0, "hole_mass_mₑ": 48, "hole_masses_by_direction_mₑ": {"in the ab plane": 48, "along c": 48}, "hole_density_of_states_mass_mₑ": 27, "effective_density_of_valence_states_at_300_K_per_cm3": 3.5e+21, "valence_top_at": "zone-boundary point k = (0.5, 0, 0.5)", "distance_to_the_next_valence_band_eV": 0.0}, "structure": {"cell": {"a": 8.981, "c": 18.837}, "sites": [["Ca", "3a", 0, 0, 0], ["Ca", "6c", 0, 0, 0.1757], ["H", "18f", 0.0162, 0.2832, 0.4117], ["C", "18f", 0.0037, 0.3559, 0.2471], ["C", "18f", 0.009, 0.1591, 0.409], ["C", "18f", 0.0091, 0.1597, 0.5906], ["O", "18f", 0.0005, 0.2182, 0.234], ["O", "18f", 0.0367, 0.8338, 0.0832]], "relaxed_in": "r²SCAN+rVV10", "starting_structure": "a measured one from the Crystallography Open Database"}, "ground_state": {"method": "r²SCAN+rVV10", "program": "dft", "energy_above_hull_meV_per_atom": 171, "magnetic_order": "none"}, "notes_on_the_results": {"notes": ["The conduction band comes within 0.02 eV of its bottom at the zone-boundary point k = (0.5, 0, 0.5) too."], "on_the_method": {"known_error": "We have no test on bands as narrow as its electrons' and holes', whose masses depend strongly on the functional, and whose real carriers often hop as small polarons."}}, "run_times": {"this_property": ["r²SCAN+rVV10 single point with band energies, 6 runs (39 atoms, 3×3×3 k-mesh): from 6 s (bands at 1 k-point) to 35 s (bands at 320 k-points) on 16 vCPUs (AMD EPYC), summing to 1.9 min.", "BoltzTraP2, band interpolation and Boltzmann transport (39 atoms, 11 bands, 213 irreducible k-points): 4 s on 4 vCPUs (AMD EPYC).", "Together these used 31 vCPU-minutes."]}}